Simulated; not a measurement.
{"formula": "BiNi2O4", "space_group": "Fd-3m", "property": "band gap", "method": {"name": "HSE06, without phonons or spin–orbit coupling", "program": "dft", "known_error": "In our tests HSE06 left no gap in two magnets that are measured to have one of about 1 eV or more."}, "notes": ["The calculation keeps the crystal's symmetry, so it could miss a gap that needs orbitals or charges to order, or atoms to pair.", "The remaining notes are on the crystal's structure and ground state.", "r²SCAN+U can choose the wrong magnetic order, or give one to a crystal that really has none."], "caution": "Some of these results are doubtful; see the notes after them.", "structure": {"origin_choice": 2, "cell": {"a": 8.777}, "sites": [["Bi", "8a", 0.125, 0.125, 0.125], ["Ni", "16d", 0.5, 0.5, 0.5], ["O", "32e", 0.265, 0.265, 0.265]], "relaxed_in": "r²SCAN+U (U = 2.4 eV on Ni)", "starting_structure": "a calculated one from the Open Quantum Materials Database"}, "values": {"band_gap_eV": 0.0, "sizes_of_the_largest_moments_within_atomic_spheres_μB": {"Ni": 1.67}}, "ground_state": {"method": "r²SCAN+U", "program": "dft", "energy_above_hull_meV_per_atom": 56, "band_gap_eV": 0.0, "band_gap_with_spin_orbit_eV": 0.0, "magnetic_order": "ferromagnetic"}, "notes_on_the_results": {"notes": ["Those differ slightly, which adds to the error of any difference between the runs, and can by itself fail a check.", "The valence and conduction bands overlap, by at least 0.43 eV.", "It isn't counted as a half-metal in HSE06: the minority spin has a gap of 3.41 eV, but the Fermi level lies at or beyond its lower edge.", "The remaining notes are on the crystal's structure and ground state.", "The crystal comes out as a metal with its U, which suits insulators: a U favours moments, and an order of charges or orbitals that would open a gap can be missed."]}, "run_times": {"this_property": ["HSE06 single point with band energies (14 atoms, 5×5×5 k-mesh, bands at 7 k-points, spin-polarised): 4.2 min on 16 vCPUs (AMD EPYC).", "PBEsol+U single point, 2 runs (14 atoms, 16 k-points, spin-polarised): 5 s each on 4 vCPUs (AMD EPYC).", "PBEsol+U search for the lowest filling of the orbitals (14 atoms, 16 k-points, spin-polarised, light settings): 4 s on 4 vCPUs (AMD EPYC).", "HSE06 single point with band energies, 2 runs (14 atoms, 5×5×5 k-mesh, spin-polarised): 41 s (bands at 1 k-point) and 58 s (bands at 7 k-points) on 16 vCPUs (AMD EPYC).", "Together these used 95 vCPU-minutes."]}}